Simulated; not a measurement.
{"formula": "CuBS2", "space_group": "I-42d", "property": "phonon-limited carrier mobility", "of": {"carriers": "holes"}, "method": {"name": "Iterated Boltzmann equation with all phonons and electron–phonon matrix elements in PBEsol at the structure given, dipoles and quadrupoles included, on bands that our own script fitted to HSE06's, with spin–orbit coupling in the bands but not in the permittivities", "program": "ABINIT 10.8.3, and our DFT code for HSE06's bands", "known_error": "It leaves out defects, dopants and two-phonon scattering, and in our tests on ten mobilities it gave 0.7 to 3.2 times the measured value, and typically 1.7 times."}, "notes": ["The conductivity mass is the harmonic mean over three axes.", "Values without an axis are means over directions.", "The acoustic phonons' share is that of the resistivity's mean over directions, on the coarser mesh of wavevectors.", "The remaining notes are on the crystal's structure and ground state.", "r²SCAN puts Cu's and Ag's filled d levels too high, so such a compound's gap is typically 0.6 to 1.1 eV too narrow, and can close."], "caution": "Some of these results are doubtful; see the notes after them.", "structure": {"cell": {"a": 4.988, "c": 9.041}, "sites": [["Cu", "4a", 0, 0, 0], ["B", "4b", 0, 0, 0.5], ["S", "8d", 0.303, 0.25, 0.125]], "relaxed_in": "r²SCAN", "starting_structure": "a calculated one from the Materials Project"}, "values": {"drift_mobility_300K_cm2_per_V_s": 370, "drift_mobility_by_axis_300K_cm2_per_V_s": {"a": 330, "c": 450}, "weighted_mobility_300K_cm2_per_V_s": 260, "diffusion_coefficient_300K_cm2_per_s": 9.6, "momentum_relaxation_time_300K_fs": 180, "acoustic_branches_share_of_resistance_to_nearest_5_percent": 10, "conductivity_mass_300K_in_electron_masses": 0.84, "conductivity_mass_by_axis_300K_in_electron_masses": {"a": 0.91, "c": 0.73}, "density_of_states_mass_of_all_valleys_300K_in_electron_masses": 0.79, "effective_density_of_states_300K_1e19_per_cm3": 1.8, "modelled_seebeck_coefficient_at_1e18_per_cm3_300K_microvolt_per_K": 420, "modelled_highest_power_factor_300K_microwatt_per_cm_K2": 33, "electronic_permittivity": 7.3, "static_permittivity": 8.5, "highest_phonon_energy_meV": 86}, "ground_state": {"method": "r²SCAN", "program": "our DFT code", "energy_above_hull_meV_per_atom": 0, "magnetic_order": "none"}, "notes_on_the_results": {"notes": ["The power factor isn't converged with the carriers' mesh of wavevectors.", "The holes lie in one valley at Γ. The band's next maximum is 0.24 eV further from the gap, in four valleys near k = (0.62, 0, 0) in the cell's reciprocal vectors. The valleys' places and number are PBEsol's.", "The permittivities are PBEsol's, with its gap widened by 1.16 eV, as much as HSE06 widens it between PBEsol's edges. 1/ε∞ − 1/ε₀, together with the polar phonons' energy, sets how strongly those of long wavelength scatter. At shorter wavelengths the scattering keeps more of PBEsol's own screening.", "The Seebeck coefficient and the power factor are from a model with these carriers alone, in which the conductivity is a power of the energy, fitted to the Boltzmann equation's solution. The power factor is the highest within the doping that the model covers, at about 2 × 10¹⁹ per cm³. The model leaves out scattering by dopants, screening by their carriers, and phonon drag. In our tests on 19 samples of seven crystals, within the doping that it covers, it gave 0.3 to 1.4 times the measured Seebeck coefficients, and typically 0.8 times. It gave 1.2 to 6 times four measured power factors. With a third as many wavevectors the power factor is 27% higher, so it isn't converged and is probably too high.", "With PBEsol's own bands (conductivity mass 1 mₑ) and electronic permittivity (8.7), the mobility would be about 0.77 times as high. With a third as many wavevectors for the carriers, the mobility is 7% higher. That is for the mean. The coarser mesh gives 360 in the basal plane and 480 along c."]}, "run_times": {"this_property": ["ABINIT, PBEsol search for band valleys with its ground state (8 atoms, bands with spin–orbit coupling): 43 min on 32 vCPUs (AMD EPYC).", "ABINIT, PBEsol DFPT electron–phonon coupling with its ground state and iterative Boltzmann mobilities (8 atoms, 4×4×4 q-mesh, k-meshes up to 28×28×28 near the band edge, bands with spin–orbit coupling): 5.4 h on 60 vCPUs (Intel Xeon)."]}}